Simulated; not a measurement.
{"material": "CaSi on InAlP₂(001)", "family": "semiconductors under one contact", "design": {"semiconductor": "InAlP2", "face": "(001)", "contact": "CaSi"}, "name": "CaSi on InAlP₂(001)", "semiconductor": "InAlP2", "semiconductor_face": "(001)", "contact": "CaSi", "contact_structure": "CrB type", "contact_space_group": "Cmcm", "spin": "none, so any magnetic order is left out", "terminating_element": null, "segregated_element": null, "method": "Periodic cells of alternating semiconductor and contact, each with two interfaces and its own orientation of the contact, which takes the strain. The learned potential PET-MAD chose each cell's endings and arrangement. Our DFT code then relaxed all but the semiconductor's middle in r²SCAN (PAW, 480 eV). A barrier joins r²SCAN's Fermi level to the bulk's HSE06 band edges through the electrostatic potential in that middle, with spin–orbit coupling in the valence edge. It and the interface energy are means of the cell's two interfaces. The interface energy is against the bulk semiconductor and the strained contact, whose strain energy is the learned potential's, at the chemical potentials given, which are in the middle of any range that is left free, and against the pure element for any added atoms. That with no reservoir has each cell at the potentials that favour it least, of those that the two crystals allow with the difference between the two mixed elements held as given. A relaxation has settled once its forces are under 0.12 eV/Å and the next step promises under 0.03 eV, or once they are under 0.35 eV/Å and two steps have gained under 0.03 eV.", "check_against_measurements": {"summary": "The calculated electron barriers were compared with 84 published values, for cleanly laid metals and a few silicides on 16 semiconductors, and their difference between two semiconductors under one contact was 0.42 eV off (root mean square), or 0.38 eV without two partly finished cases. Diamond, SiC, GaN and ZnO were then set aside, as their barriers had been 0.6 to 1.2 eV off in separate checks of changing the contact, and on the other eleven it was 0.30 eV off, against 0.58 eV for predicting none, with barriers that were 0.16 eV too low on average, and nearly 0.4 eV on ZnS, ZnTe and CdTe. The difference between two contacts on one III–V crystal was worse than predicting none, and so was that between two nitrides or other such compounds on Si or Ge. On Ge, counting a later comparison, six of the seven contacts that were calculated under 0.35 eV measure 0.49 to 0.60. The ordered alloys, InAs, GaSb, AlSb, AlP, BP, BAs, BeTe, CdSe, the polar faces of CdS, compound contacts on any of these but Si and Ge, hole barriers, interface energies and the effect of changing the face are unchecked.", "properties": {"electron barrier": {"bar": "missed, with an error in a change of 0.42 eV, against a bar of 0.40 and 1.50 for predicting no change, once two partly finished cases are counted", "least_change_taken_as_resolved": "0.45 eV"}}, "failed": {"a barrier's change between two contacts on one III–V crystal": "an error in a change of 0.22 eV, against a bar of 0.40 and 0.17 for predicting no change", "a barrier's change between two nitrides or other such compounds on Si or Ge": "an error in a change of 0.36 eV, against a bar of 0.40 and 0.26 for predicting no change"}}, "notes": ["every interface is clean and at 0 K; the search lets the outer 3 to 4 Å of each crystal mix, which for a reactive metal can take up most or all of the contact, as that may be only 11 Å thick", "the search is short and can miss the lowest arrangement, and the barriers have no image lowering or band bending", "the k-mesh is shifted to leave out the zone's centre, so states at a band's very edge aren't sampled; a negative barrier means that the Fermi level lies in the band, and its size is rough", "VASP supplied the band edges' small steps from the k-mesh to the true extrema, and the spin–orbit shift", "the two mixed elements' chemical potentials differ as the energies of formation of InP and AlP do, or as nearly as the contact allows", "InAlP₂ is an ordered crystal, which stands for the alloy with equal parts"], "caution": "Some of these results are doubtful; see the notes after them.", "electron_barrier_eV": 0.8, "hole_barrier_eV": 1.43, "hse06_band_gap_eV": 2.23, "interface_energy_J_per_m2": -0.43, "interface_energy_with_no_reservoir_J_per_m2": 0.33, "values_are": "means over the cells", "cells_without_a_result": 0, "barrier_standard_error_eV": 0.2, "barrier_standard_error_is": "from the difference between a cell's two interfaces", "chemical_potentials_against_the_elements_eV": {"In": -0.36, "Al": -1.1, "P": -0.36, "Ca": -0.61, "Si": -0.61}, "cells": [{"contact_face": "(001)", "contact_strains_percent": [4.1, -4.6], "area_angstrom2": 48.3, "formula": "Al11Ca16In12P27Si10", "electron_barrier_eV": 0.81, "hole_barrier_eV": 1.42, "interface_energy_J_per_m2": -0.62, "rough_electron_barriers_at_the_semiconductors_upper_and_lower_faces_from_the_field_in_its_middle_eV": [1.29, 0.32], "k_mesh": [6, 4, 1], "largest_force_eV_per_angstrom": 0.03, "relaxation_settled": true, "thickest_mixed_layer_angstrom": 1.1, "contact_atoms": 26, "contact_atoms_over_3.6_angstrom_from_the_semiconductors": 13, "structure_from_the_learned_potential": {"lattice_angstrom": [[4.012, 4.012, 0.0], [-8.024, 4.012, 0.0], [-4.619, 1.364, 37.64]], "species": ["Si", "Ca", "Ca", "Si", "Ca", "Ca", "Ca", "P", "P", "P", "In", "In", "In", "P", "P", "P", "Al", "Al", "Al", "P", "P", "P", "In", "In", "In", "P", "P", "P", "Al", "Al", "Al", "P", "P", "P", "In", "In", "In", "P", "P", "P", "Al", "Al", "Al", "P", "P", "P", "In", "In", "In", "P", "P", "P", "Al", "Al", "P", "P", "Ca", "Ca", "P", "Ca", "Ca", "Ca", "Si", "Si", "Ca", "Ca", "Si", "Si", "Si", "Si", "Ca", "Ca", "Ca", "Ca", "Si", "Si"], "cartesian_positions_angstrom": [[-1.096, 6.058, -15.17], [-2.204, 3.211, -15.063], [-6.149, 4.854, -14.956], [2.961, 4.311, -14.85], [-3.84, 6.323, -12.657], [0.01, 5.846, -12.45], [-0.04, 1.963, -12.252], [-2.05, 3.965, -11.64], [-5.902, 4.126, -11.617], [2.027, 3.978, -11.432], [-2.027, 6.047, -9.913], [-5.956, 6.019, -9.792], [-2.044, 1.994, -9.782], [-0.053, 6.029, -8.305], [0.008, 2.012, -8.299], [-3.963, 6.023, -8.282], [-0.003, 4.014, -6.995], [-4.005, 4.017, -6.984], [0.008, 0.016, -6.986], [-6.01, 4.018, -5.702], [2.007, 4.012, -5.71], [-2.001, 4.005, -5.702], [-2.006, 6.018, -4.14], [-6.018, 6.018, -4.14], [-2.006, 2.006, -4.14], [0.0, 6.018, -2.588], [-4.012, 6.018, -2.588], [0.0, 2.006, -2.588], [-4.012, 4.012, -1.294], [0.0, 0.0, -1.294], [0.0, 4.012, -1.294], [-6.018, 4.012, 0.0], [2.006, 4.012, 0.0], [-2.006, 4.012, 0.0], [-2.006, 6.018, 1.552], [-6.018, 6.018, 1.552], [-2.006, 2.006, 1.552], [0.0, 6.018, 3.104], [-4.012, 6.018, 3.104], [0.0, 2.006, 3.104], [-4.012, 4.012, 4.398], [0.0, 0.0, 4.398], [0.0, 4.012, 4.398], [-6.015, 4.0, 5.684], [2.0, 4.055, 5.694], [-2.004, 3.96, 5.696], [-1.898, 5.978, 7.214], [1.95, 2.033, 7.196], [-2.05, 1.995, 7.351], [-4.011, 5.981, 8.715], [-0.036, 5.933, 8.897], [0.007, 2.085, 8.836], [-3.955, 3.99, 9.979], [-7.481, 4.017, 9.615], [-6.062, 4.106, 11.442], [-2.448, 3.776, 11.774], [-0.431, 5.701, 11.814], [0.068, 2.36, 11.685], [2.261, 4.317, 12.818], [-4.004, 6.017, 12.432], [-2.681, 2.538, 14.493], [-6.828, 4.337, 14.554], [2.29, 3.207, 14.8], [-1.616, 5.53, 14.751], [-0.027, 3.776, 16.622], [-3.919, 5.68, 16.634], [-1.108, 0.687, 16.609], [-5.072, 2.78, 16.711], [2.325, 3.424, 18.6], [-1.637, 5.499, 18.68], [-6.786, 4.469, 18.644], [-2.768, 2.468, 18.638], [-0.027, 3.771, 20.662], [-3.909, 5.722, 20.739], [-1.101, 0.717, 20.559], [-5.043, 2.763, 20.66]]}, "structure_relaxed_in_r2scan": {"lattice_angstrom": [[4.012, 4.012, 0.0], [-8.024, 4.012, 0.0], [-4.595, 1.369, 37.633]], "species": ["Si", "Ca", "Ca", "Si", "Ca", "Ca", "Ca", "P", "P", "P", "In", "In", "In", "P", "P", "P", "Al", "Al", "Al", "P", "P", "P", "In", "In", "In", "P", "P", "P", "Al", "Al", "Al", "P", "P", "P", "In", "In", "In", "P", "P", "P", "Al", "Al", "Al", "P", "P", "P", "In", "In", "In", "P", "P", "P", "Al", "Al", "P", "P", "Ca", "Ca", "P", "Ca", "Ca", "Ca", "Si", "Si", "Ca", "Ca", "Si", "Si", "Si", "Si", "Ca", "Ca", "Ca", "Ca", "Si", "Si"], "cartesian_positions_angstrom": [[-1.117, 6.065, -15.149], [-2.214, 3.222, -15.079], [-6.16, 4.852, -14.981], [2.948, 4.328, -14.822], [-3.838, 6.356, -12.685], [0.021, 5.83, -12.467], [-0.041, 1.95, -12.253], [-2.049, 3.962, -11.642], [-5.889, 4.123, -11.608], [2.023, 3.97, -11.405], [-2.024, 6.035, -9.926], [-5.95, 6.003, -9.793], [-2.042, 2.003, -9.788], [-0.052, 6.024, -8.304], [0.009, 2.005, -8.296], [-3.956, 6.017, -8.277], [-0.001, 4.006, -7.0], [-4.005, 4.01, -6.988], [0.004, 0.01, -6.988], [-6.012, 4.018, -5.7], [2.004, 4.012, -5.706], [-2.001, 4.006, -5.7], [-2.006, 6.018, -4.14], [-6.018, 6.018, -4.14], [-2.006, 2.006, -4.14], [0.0, 6.018, -2.588], [-4.012, 6.018, -2.588], [0.0, 2.006, -2.588], [-4.012, 4.012, -1.294], [0.0, 0.0, -1.294], [0.0, 4.012, -1.294], [-6.018, 4.012, 0.0], [2.006, 4.012, 0.0], [-2.006, 4.012, 0.0], [-2.006, 6.018, 1.552], [-6.018, 6.018, 1.552], [-2.006, 2.006, 1.552], [0.0, 6.018, 3.104], [-4.012, 6.018, 3.104], [0.0, 2.006, 3.104], [-4.012, 4.012, 4.398], [0.0, 0.0, 4.398], [0.0, 4.012, 4.398], [-6.017, 4.005, 5.681], [1.999, 4.052, 5.693], [-2.004, 3.969, 5.694], [-1.894, 5.985, 7.221], [1.958, 2.033, 7.204], [-2.046, 1.999, 7.351], [-4.007, 5.988, 8.722], [-0.028, 5.944, 8.892], [0.008, 2.071, 8.828], [-3.936, 3.996, 9.981], [-7.463, 4.016, 9.613], [-6.051, 4.113, 11.44], [-2.441, 3.78, 11.777], [-0.421, 5.71, 11.823], [0.093, 2.377, 11.67], [2.287, 4.332, 12.806], [-3.997, 6.019, 12.43], [-2.672, 2.543, 14.48], [-6.836, 4.336, 14.527], [2.273, 3.193, 14.779], [-1.618, 5.54, 14.746], [-0.034, 3.763, 16.611], [-3.92, 5.673, 16.624], [-1.115, 0.66, 16.609], [-5.067, 2.772, 16.713], [2.303, 3.441, 18.598], [-1.652, 5.514, 18.678], [-6.777, 4.457, 18.639], [-2.781, 2.462, 18.63], [-0.026, 3.762, 20.653], [-3.901, 5.727, 20.748], [-1.086, 0.714, 20.553], [-5.022, 2.75, 20.676]]}}, {"contact_face": "(110)", "contact_strains_percent": [3.6, 2.9], "area_angstrom2": 96.6, "formula": "Al24Ca33In24P54Si24", "electron_barrier_eV": 1.06, "hole_barrier_eV": 1.17, "interface_energy_J_per_m2": -0.4, "rough_electron_barriers_at_the_semiconductors_upper_and_lower_faces_from_the_field_in_its_middle_eV": [1.35, 0.77], "k_mesh": [4, 2, 1], "largest_force_eV_per_angstrom": 0.115, "relaxation_settled": true, "thickest_mixed_layer_angstrom": 3.7, "contact_atoms": 57, "contact_atoms_over_3.6_angstrom_from_the_semiconductors": 37, "structure_from_the_learned_potential": {"lattice_angstrom": [[8.024, 0.0, 0.0], [0.0, 12.035, 0.0], [-1.971, -6.037, 39.176]], "species": ["Si", "Si", "Si", "Si", "Si", "Si", "Si", "Si", "Ca", "Ca", "P", "Ca", "Ca", "Ca", "Ca", "Ca", "Ca", "P", "P", "P", "P", "P", "Ca", "In", "In", "In", "In", "In", "In", "P", "P", "P", "P", "P", "P", "Al", "Al", "Al", "Al", "Al", "Al", "P", "P", "P", "P", "P", "P", "In", "In", "In", "In", "In", "In", "P", "P", "P", "P", "P", "P", "Al", "Al", "Al", "Al", "Al", "Al", "P", "P", "P", "P", "P", "P", "In", "In", "In", "In", "In", "In", "P", "P", "P", "P", "P", "P", "Al", "Al", "Al", "Al", "Al", "Al", "P", "P", "P", "P", "P", "P", "In", "In", "In", "In", "In", "In", "P", "P", "P", "P", "P", "P", "Al", "Al", "Al", "Al", "Al", "Al", "P", "P", "P", "P", "P", "P", "Ca", "Ca", "Ca", "Ca", "Ca", "Ca", "Ca", "Ca", "Si", "Si", "Si", "Si", "Si", "Si", "Si", "Si", "Ca", "Ca", "Ca", "Ca", "Ca", "Ca", "Ca", "Ca", "Si", "Si", "Si", "Si", "Si", "Si", "Si", "Si", "Ca", "Ca", "Ca", "Ca", "Ca", "Ca", "Ca", "Ca"], "cartesian_positions_angstrom": [[7.914, 2.749, -15.842], [3.988, 2.768, -15.826], [4.038, 8.61, -15.65], [7.956, 8.6, -15.63], [1.948, 1.508, -15.438], [1.974, 7.264, -15.395], [6.009, 7.133, -15.328], [5.936, 1.391, -15.185], [1.943, 4.424, -14.586], [5.953, 4.304, -14.294], [1.998, -0.051, -13.851], [3.943, 7.003, -13.011], [4.077, 10.292, -12.865], [7.979, 10.175, -12.826], [0.175, 6.855, -12.876], [7.94, 1.733, -12.839], [3.864, 2.04, -12.598], [2.358, 4.864, -11.996], [2.049, 8.646, -11.554], [6.057, 8.22, -11.546], [6.18, 3.91, -11.502], [5.983, 12.019, -11.514], [0.639, 3.901, -10.162], [6.031, 6.131, -10.021], [1.907, 1.17, -10.105], [2.237, 6.63, -10.006], [6.014, 10.073, -9.779], [5.953, 1.895, -9.773], [2.022, 10.43, -9.695], [0.102, 6.058, -8.434], [3.844, 1.974, -8.405], [4.088, 6.082, -8.363], [0.007, 1.944, -8.265], [8.008, 10.021, -8.224], [4.042, 10.033, -8.208], [3.963, 3.996, -7.11], [4.004, 0.033, -6.985], [0.038, 8.016, -6.991], [4.073, 8.031, -6.965], [-0.006, 4.014, -6.975], [7.996, 12.001, -6.921], [5.99, 0.018, -5.668], [5.972, 4.021, -5.758], [6.07, 8.005, -5.685], [2.001, 0.006, -5.682], [2.01, 4.022, -5.719], [2.041, 8.006, -5.704], [6.018, 10.03, -4.14], [6.018, 2.006, -4.14], [6.018, 6.018, -4.14], [2.006, 10.03, -4.14], [2.006, 2.006, -4.14], [2.006, 6.018, -4.14], [0.0, 10.03, -2.588], [0.0, 2.006, -2.588], [0.0, 6.018, -2.588], [4.012, 10.03, -2.588], [4.012, 2.006, -2.588], [4.012, 6.018, -2.588], [0.0, 0.0, -1.294], [0.0, 4.012, -1.294], [0.0, 8.024, -1.294], [4.012, 12.035, -1.294], [4.012, 4.012, -1.294], [4.012, 8.024, -1.294], [6.018, 0.0, 0.0], [6.018, 4.012, 0.0], [6.018, 8.024, 0.0], [2.006, 0.0, 0.0], [2.006, 4.012, 0.0], [2.006, 8.024, 0.0], [6.018, 10.03, 1.552], [6.018, 2.006, 1.552], [6.018, 6.018, 1.552], [2.006, 10.03, 1.552], [2.006, 2.006, 1.552], [2.006, 6.018, 1.552], [0.0, 10.03, 3.104], [0.0, 2.006, 3.104], [0.0, 6.018, 3.104], [4.012, 10.03, 3.104], [4.012, 2.006, 3.104], [4.012, 6.018, 3.104], [0.0, 0.0, 4.398], [0.0, 4.012, 4.398], [0.0, 8.024, 4.398], [4.012, 12.035, 4.398], [4.012, 4.012, 4.398], [4.012, 8.024, 4.398], [6.018, -0.06, 5.685], [6.018, 4.045, 5.684], [6.018, 8.032, 5.698], [2.006, -0.061, 5.685], [2.006, 4.045, 5.684], [2.006, 8.032, 5.698], [6.013, 1.991, 7.156], [2.001, 1.991, 7.156], [2.002, 6.045, 7.281], [6.014, 6.045, 7.281], [6.015, 10.0, 7.324], [2.003, 10.0, 7.324], [4.007, 1.981, 8.659], [8.019, 1.981, 8.659], [8.02, 6.014, 8.839], [4.008, 6.014, 8.839], [4.01, 10.011, 8.898], [-0.002, 10.011, 8.898], [8.02, 3.897, 10.02], [4.008, 3.897, 10.02], [4.013, 0.108, 10.091], [0.001, 0.107, 10.091], [4.012, 7.985, 10.214], [0.001, 7.985, 10.214], [6.012, 3.958, 11.348], [2.001, 3.958, 11.348], [6.019, 0.049, 11.437], [2.007, 0.049, 11.437], [6.02, 7.978, 11.675], [2.008, 7.978, 11.675], [8.015, 10.339, 12.611], [4.003, 10.339, 12.611], [4.0, 5.514, 12.658], [8.012, 5.514, 12.659], [5.999, 2.094, 13.458], [1.987, 2.094, 13.458], [6.007, 7.994, 14.438], [1.994, 7.994, 14.438], [1.994, 10.973, 15.19], [6.007, 10.973, 15.19], [1.992, 5.049, 15.239], [6.004, 5.048, 15.239], [8.01, 3.605, 15.519], [3.998, 3.605, 15.519], [8.012, 9.652, 15.793], [4.001, 9.652, 15.791], [8.012, 0.638, 16.782], [8.009, 6.522, 17.066], [4.0, 0.637, 16.782], [3.997, 6.521, 17.067], [6.003, 9.865, 18.101], [6.002, 3.785, 18.032], [1.998, 9.866, 18.101], [1.995, 3.784, 18.031], [5.998, 6.723, 19.403], [6.009, 0.851, 19.196], [1.99, 6.721, 19.404], [1.997, 0.852, 19.195], [8.006, 5.339, 19.937], [8.016, 11.498, 19.725], [3.997, 5.342, 19.941], [4.003, 11.502, 19.716], [8.018, 2.425, 21.05], [8.003, 8.395, 20.964], [4.012, 2.435, 21.084], [3.985, 8.361, 21.026], [5.991, 11.708, 22.037], [6.012, 5.572, 22.489], [2.024, 11.716, 22.041], [1.945, 5.572, 22.493]]}, "structure_relaxed_in_r2scan": {"lattice_angstrom": [[8.024, 0.0, 0.0], [0.0, 12.035, 0.0], [-1.968, -6.075, 39.204]], "species": ["Si", "Si", "Si", "Si", "Si", "Si", "Si", "Si", "Ca", "Ca", "P", "Ca", "Ca", "Ca", "Ca", "Ca", "Ca", "P", "P", "P", "P", "P", "Ca", "In", "In", "In", "In", "In", "In", "P", "P", "P", "P", "P", "P", "Al", "Al", "Al", "Al", "Al", "Al", "P", "P", "P", "P", "P", "P", "In", "In", "In", "In", "In", "In", "P", "P", "P", "P", "P", "P", "Al", "Al", "Al", "Al", "Al", "Al", "P", "P", "P", "P", "P", "P", "In", "In", "In", "In", "In", "In", "P", "P", "P", "P", "P", "P", "Al", "Al", "Al", "Al", "Al", "Al", "P", "P", "P", "P", "P", "P", "In", "In", "In", "In", "In", "In", "P", "P", "P", "P", "P", "P", "Al", "Al", "Al", "Al", "Al", "Al", "P", "P", "P", "P", "P", "P", "Ca", "Ca", "Ca", "Ca", "Ca", "Ca", "Ca", "Ca", "Si", "Si", "Si", "Si", "Si", "Si", "Si", "Si", "Ca", "Ca", "Ca", "Ca", "Ca", "Ca", "Ca", "Ca", "Si", "Si", "Si", "Si", "Si", "Si", "Si", "Si", "Ca", "Ca", "Ca", "Ca", "Ca", "Ca", "Ca", "Ca"], "cartesian_positions_angstrom": [[7.931, 2.794, -15.87], [3.971, 2.802, -15.855], [4.026, 8.598, -15.673], [7.952, 8.599, -15.649], [1.945, 1.496, -15.506], [1.969, 7.277, -15.411], [6.001, 7.139, -15.338], [5.939, 1.439, -15.215], [1.946, 4.448, -14.582], [5.945, 4.324, -14.27], [1.986, -0.022, -13.877], [3.932, 7.04, -12.983], [4.048, 10.324, -12.816], [7.993, 10.187, -12.776], [0.195, 6.872, -12.855], [7.919, 1.723, -12.83], [3.84, 2.105, -12.516], [2.362, 4.915, -12.009], [2.05, 8.656, -11.53], [6.062, 8.224, -11.546], [6.201, 3.904, -11.501], [5.976, 12.026, -11.511], [0.673, 3.881, -10.178], [6.034, 6.118, -10.019], [1.885, 1.149, -10.148], [2.235, 6.637, -9.987], [6.017, 10.074, -9.769], [5.96, 1.9, -9.75], [2.017, 10.454, -9.678], [0.104, 6.048, -8.445], [3.829, 1.966, -8.414], [4.093, 6.078, -8.36], [0.025, 1.931, -8.272], [8.011, 10.004, -8.216], [4.039, 10.027, -8.207], [3.969, 3.981, -7.113], [4.008, 0.034, -6.993], [0.028, 8.004, -6.99], [4.075, 8.028, -6.962], [-0.002, 3.988, -6.98], [7.998, 11.997, -6.927], [5.991, 0.009, -5.668], [5.977, 4.022, -5.759], [6.067, 8.002, -5.676], [2.005, 0.004, -5.684], [2.013, 4.02, -5.722], [2.038, 8.008, -5.704], [6.018, 10.03, -4.14], [6.018, 2.006, -4.14], [6.018, 6.018, -4.14], [2.006, 10.03, -4.14], [2.006, 2.006, -4.14], [2.006, 6.018, -4.14], [0.0, 10.03, -2.588], [0.0, 2.006, -2.588], [0.0, 6.018, -2.588], [4.012, 10.03, -2.588], [4.012, 2.006, -2.588], [4.012, 6.018, -2.588], [0.0, 0.0, -1.294], [0.0, 4.012, -1.294], [0.0, 8.024, -1.294], [4.012, 12.035, -1.294], [4.012, 4.012, -1.294], [4.012, 8.024, -1.294], [6.018, 0.0, 0.0], [6.018, 4.012, 0.0], [6.018, 8.024, 0.0], [2.006, 0.0, 0.0], [2.006, 4.012, 0.0], [2.006, 8.024, 0.0], [6.018, 10.03, 1.552], [6.018, 2.006, 1.552], [6.018, 6.018, 1.552], [2.006, 10.03, 1.552], [2.006, 2.006, 1.552], [2.006, 6.018, 1.552], [0.0, 10.03, 3.104], [0.0, 2.006, 3.104], [0.0, 6.018, 3.104], [4.012, 10.03, 3.104], [4.012, 2.006, 3.104], [4.012, 6.018, 3.104], [0.0, 0.0, 4.398], [0.0, 4.012, 4.398], [0.0, 8.024, 4.398], [4.012, 12.035, 4.398], [4.012, 4.012, 4.398], [4.012, 8.024, 4.398], [6.017, -0.055, 5.694], [6.017, 4.051, 5.688], [6.017, 8.03, 5.708], [2.006, -0.055, 5.694], [2.006, 4.051, 5.688], [2.006, 8.03, 5.708], [6.015, 1.997, 7.155], [2.003, 1.997, 7.155], [2.004, 6.044, 7.288], [6.016, 6.044, 7.288], [6.017, 10.0, 7.323], [2.005, 10.0, 7.323], [4.009, 1.989, 8.661], [8.02, 1.989, 8.661], [8.022, 6.018, 8.849], [4.01, 6.018, 8.849], [4.011, 10.018, 8.895], [-0.001, 10.018, 8.896], [8.019, 3.9, 10.014], [4.007, 3.9, 10.013], [4.009, 0.113, 10.074], [-0.002, 0.113, 10.074], [4.012, 7.996, 10.201], [-0.0, 7.996, 10.202], [6.012, 3.963, 11.359], [2.001, 3.963, 11.359], [6.015, 0.057, 11.43], [2.003, 0.057, 11.43], [6.018, 7.988, 11.671], [2.007, 7.988, 11.671], [8.017, 10.351, 12.579], [4.005, 10.351, 12.579], [4.004, 5.555, 12.607], [8.015, 5.554, 12.609], [6.01, 2.084, 13.426], [1.997, 2.084, 13.426], [6.008, 8.0, 14.432], [1.996, 8.001, 14.432], [1.994, 11.005, 15.171], [6.011, 11.006, 15.173], [1.994, 5.068, 15.216], [6.006, 5.068, 15.216], [8.012, 3.656, 15.547], [4.0, 3.654, 15.55], [8.013, 9.682, 15.813], [4.002, 9.684, 15.806], [8.015, 0.662, 16.768], [8.011, 6.541, 17.069], [4.002, 0.662, 16.766], [3.999, 6.538, 17.068], [6.004, 9.84, 18.108], [6.004, 3.758, 18.042], [1.999, 9.842, 18.108], [1.995, 3.758, 18.042], [5.999, 6.685, 19.391], [6.01, 0.823, 19.171], [1.993, 6.684, 19.392], [1.998, 0.823, 19.17], [8.007, 5.33, 19.97], [8.016, 11.494, 19.746], [3.997, 5.333, 19.982], [4.004, 11.49, 19.744], [8.019, 2.417, 21.05], [8.007, 8.396, 20.955], [4.012, 2.426, 21.09], [3.988, 8.371, 21.021], [6.0, 11.68, 22.043], [6.026, 5.536, 22.52], [2.018, 11.686, 22.04], [1.943, 5.535, 22.526]]}}, {"contact_face": "(110)", "contact_strains_percent": [-2.4, -3.0], "area_angstrom2": 64.4, "formula": "Al16Ca26In16P36Si18", "electron_barrier_eV": 0.53, "hole_barrier_eV": 1.7, "interface_energy_J_per_m2": -0.26, "rough_electron_barriers_at_the_semiconductors_upper_and_lower_faces_from_the_field_in_its_middle_eV": [0.68, 0.37], "k_mesh": [6, 2, 1], "largest_force_eV_per_angstrom": 0.056, "relaxation_settled": true, "thickest_mixed_layer_angstrom": 2.5, "contact_atoms": 44, "contact_atoms_over_3.6_angstrom_from_the_semiconductors": 30, "structure_from_the_learned_potential": {"lattice_angstrom": [[4.012, 4.012, 0.0], [-8.024, 8.024, 0.0], [-1.168, 2.936, 39.929]], "species": ["Si", "Si", "Si", "Si", "Si", "Si", "Ca", "Ca", "Ca", "Ca", "Ca", "Ca", "P", "P", "P", "In", "Ca", "In", "In", "In", "Ca", "P", "P", "P", "P", "Al", "Al", "Al", "Al", "P", "P", "P", "P", "In", "In", "In", "In", "P", "P", "P", "P", "Al", "Al", "Al", "Al", "P", "P", "P", "P", "In", "In", "In", "In", "P", "P", "P", "P", "Al", "Al", "Al", "Al", "P", "P", "P", "P", "In", "In", "In", "In", "P", "P", "P", "P", "Al", "Al", "Al", "Al", "P", "P", "P", "P", "P", "Ca", "Ca", "Ca", "Ca", "Ca", "Ca", "Si", "Si", "Si", "Si", "Si", "Si", "Ca", "Ca", "Ca", "Ca", "Ca", "Ca", "Si", "Si", "Si", "Si", "Si", "Si", "Ca", "Ca", "Ca", "Ca", "Ca", "Ca"], "cartesian_positions_angstrom": [[-1.65, 8.771, -16.026], [-4.318, 11.484, -15.995], [0.982, 6.158, -15.962], [-3.903, 9.206, -15.34], [1.439, 3.894, -15.314], [-1.325, 6.509, -15.264], [-5.874, 7.229, -14.299], [-0.467, 1.875, -14.278], [-3.39, 4.483, -14.052], [-0.003, 5.186, -12.896], [-4.857, 10.9, -12.824], [-2.777, 7.807, -12.75], [-6.673, 8.911, -12.201], [-1.844, 2.836, -12.075], [-5.004, 5.856, -12.045], [0.505, 2.813, -10.814], [-3.558, 4.051, -10.392], [-1.949, 6.369, -9.914], [1.901, 5.179, -9.869], [-2.197, 9.145, -9.684], [-5.882, 8.18, -9.65], [-4.166, 10.097, -8.422], [-0.024, 1.918, -8.414], [-4.043, 6.046, -8.299], [0.04, 6.064, -8.259], [-0.032, 3.985, -7.056], [-4.05, 11.996, -6.994], [-3.972, 8.11, -6.981], [-3.97, 4.056, -6.931], [-1.986, 8.026, -5.692], [-6.023, 8.027, -5.726], [1.969, 4.0, -5.727], [-1.964, 4.015, -5.68], [-2.006, 6.018, -4.14], [-2.006, 10.03, -4.14], [2.006, 2.006, -4.14], [2.006, 6.018, -4.14], [0.0, 6.018, -2.588], [-4.012, 6.018, -2.588], [-4.012, 10.03, -2.588], [0.0, 2.006, -2.588], [0.0, 8.024, -1.294], [-4.012, 8.024, -1.294], [0.0, 0.0, -1.294], [0.0, 4.012, -1.294], [-2.006, 8.024, 0.0], [-6.018, 8.024, 0.0], [2.006, 4.012, 0.0], [-2.006, 4.012, 0.0], [-2.006, 6.018, 1.552], [-2.006, 10.03, 1.552], [2.006, 2.006, 1.552], [2.006, 6.018, 1.552], [0.0, 6.018, 3.104], [-4.012, 6.018, 3.104], [-4.012, 10.03, 3.104], [0.0, 2.006, 3.104], [0.0, 8.024, 4.398], [-4.012, 8.024, 4.398], [0.0, 0.0, 4.398], [0.0, 4.012, 4.398], [-2.021, 8.066, 5.675], [-6.015, 8.029, 5.719], [2.025, 4.005, 5.714], [-2.007, 3.947, 5.68], [-2.109, 6.007, 7.106], [-2.023, 10.041, 7.282], [-5.953, 10.04, 7.282], [-1.967, 1.974, 7.299], [-0.126, 6.014, 8.626], [-3.996, 5.987, 8.796], [0.091, 2.007, 8.902], [-3.984, 9.998, 8.91], [-0.253, 4.114, 10.01], [-0.161, 7.957, 10.009], [-7.669, 7.992, 10.186], [-3.883, 7.928, 10.192], [-2.259, 3.498, 11.389], [-1.9, 7.748, 11.539], [-5.806, 7.878, 11.584], [1.233, 5.316, 11.654], [3.101, 4.347, 12.139], [1.262, 2.336, 12.898], [-1.218, 5.396, 13.15], [-3.864, 8.071, 13.338], [-4.523, 4.694, 14.007], [-7.247, 7.37, 14.244], [-1.908, 1.935, 14.301], [0.112, 3.966, 15.459], [-5.23, 9.377, 15.527], [-2.54, 6.662, 15.527], [-2.213, 4.344, 16.025], [-4.873, 7.018, 16.024], [0.488, 1.682, 16.081], [2.514, 3.727, 17.34], [-0.15, 6.393, 17.302], [-2.813, 9.076, 17.312], [-0.718, 3.166, 18.465], [-3.38, 5.836, 18.459], [-6.055, 8.51, 18.472], [1.322, 5.205, 19.724], [-1.344, 7.87, 19.711], [-4.022, 10.541, 19.713], [1.699, 2.896, 20.305], [-0.984, 5.573, 20.311], [-3.646, 8.239, 20.305], [-0.271, 0.91, 21.555], [-2.964, 3.609, 21.572], [-5.63, 6.258, 21.547], [0.526, 4.396, 22.694], [-2.184, 7.059, 22.744], [-4.844, 9.708, 22.711]]}, "structure_relaxed_in_r2scan": {"lattice_angstrom": [[4.012, 4.012, 0.0], [-8.024, 8.024, 0.0], [-1.124, 2.965, 39.955]], "species": ["Si", "Si", "Si", "Si", "Si", "Si", "Ca", "Ca", "Ca", "Ca", "Ca", "Ca", "P", "P", "P", "In", "Ca", "In", "In", "In", "Ca", "P", "P", "P", "P", "Al", "Al", "Al", "Al", "P", "P", "P", "P", "In", "In", "In", "In", "P", "P", "P", "P", "Al", "Al", "Al", "Al", "P", "P", "P", "P", "In", "In", "In", "In", "P", "P", "P", "P", "Al", "Al", "Al", "Al", "P", "P", "P", "P", "In", "In", "In", "In", "P", "P", "P", "P", "Al", "Al", "Al", "Al", "P", "P", "P", "P", "P", "Ca", "Ca", "Ca", "Ca", "Ca", "Ca", "Si", "Si", "Si", "Si", "Si", "Si", "Ca", "Ca", "Ca", "Ca", "Ca", "Ca", "Si", "Si", "Si", "Si", "Si", "Si", "Ca", "Ca", "Ca", "Ca", "Ca", "Ca"], "cartesian_positions_angstrom": [[-1.683, 8.756, -16.029], [-4.351, 11.475, -16.015], [0.95, 6.136, -15.991], [-3.923, 9.204, -15.323], [1.417, 3.899, -15.321], [-1.347, 6.492, -15.267], [-5.898, 7.223, -14.276], [-0.473, 1.881, -14.269], [-3.394, 4.472, -14.053], [-0.013, 5.192, -12.904], [-4.93, 10.889, -12.884], [-2.75, 7.804, -12.786], [-6.725, 8.872, -12.188], [-1.876, 2.838, -12.078], [-5.008, 5.862, -12.003], [0.498, 2.86, -10.867], [-3.555, 4.022, -10.398], [-1.96, 6.369, -9.864], [1.945, 5.16, -9.858], [-2.145, 9.163, -9.628], [-5.871, 8.195, -9.692], [-4.16, 10.073, -8.409], [0.013, 1.943, -8.422], [-4.036, 6.039, -8.244], [0.051, 6.055, -8.238], [-0.008, 3.972, -7.054], [-4.04, 12.013, -7.014], [-3.978, 8.098, -6.97], [-3.956, 4.034, -6.914], [-1.989, 8.026, -5.685], [-6.029, 8.03, -5.717], [1.991, 4.003, -5.717], [-1.951, 4.014, -5.672], [-2.006, 6.018, -4.14], [-2.006, 10.03, -4.14], [2.006, 2.006, -4.14], [2.006, 6.018, -4.14], [0.0, 6.018, -2.588], [-4.012, 6.018, -2.588], [-4.012, 10.03, -2.588], [0.0, 2.006, -2.588], [0.0, 8.024, -1.294], [-4.012, 8.024, -1.294], [0.0, 0.0, -1.294], [0.0, 4.012, -1.294], [-2.006, 8.024, 0.0], [-6.018, 8.024, 0.0], [2.006, 4.012, 0.0], [-2.006, 4.012, 0.0], [-2.006, 6.018, 1.552], [-2.006, 10.03, 1.552], [2.006, 2.006, 1.552], [2.006, 6.018, 1.552], [0.0, 6.018, 3.104], [-4.012, 6.018, 3.104], [-4.012, 10.03, 3.104], [0.0, 2.006, 3.104], [0.0, 8.024, 4.398], [-4.012, 8.024, 4.398], [0.0, 0.0, 4.398], [0.0, 4.012, 4.398], [-2.019, 8.064, 5.666], [-6.016, 8.034, 5.709], [2.023, 4.004, 5.706], [-2.007, 3.954, 5.669], [-2.097, 6.008, 7.118], [-2.021, 10.041, 7.281], [-5.958, 10.038, 7.292], [-1.962, 1.978, 7.294], [-0.108, 6.025, 8.623], [-3.995, 5.989, 8.786], [0.08, 2.021, 8.887], [-3.976, 10.002, 8.899], [-0.265, 4.126, 10.02], [-0.156, 7.965, 10.022], [-7.682, 8.0, 10.177], [-3.88, 7.93, 10.188], [-2.243, 3.481, 11.364], [-1.906, 7.755, 11.527], [-5.815, 7.88, 11.548], [1.2, 5.307, 11.648], [3.09, 4.347, 12.122], [1.263, 2.321, 12.879], [-1.236, 5.38, 13.143], [-3.886, 8.047, 13.341], [-4.558, 4.653, 14.074], [-7.269, 7.355, 14.256], [-1.921, 1.924, 14.282], [0.098, 3.951, 15.429], [-5.254, 9.356, 15.517], [-2.561, 6.637, 15.491], [-2.198, 4.341, 16.038], [-4.885, 7.016, 16.053], [0.47, 1.674, 16.089], [2.514, 3.712, 17.341], [-0.151, 6.392, 17.269], [-2.822, 9.073, 17.294], [-0.718, 3.168, 18.473], [-3.378, 5.838, 18.464], [-6.056, 8.51, 18.476], [1.308, 5.196, 19.704], [-1.347, 7.87, 19.684], [-4.029, 10.53, 19.697], [1.711, 2.904, 20.34], [-0.973, 5.595, 20.341], [-3.631, 8.248, 20.338], [-0.265, 0.911, 21.561], [-2.958, 3.618, 21.565], [-5.622, 6.266, 21.549], [0.538, 4.409, 22.71], [-2.171, 7.073, 22.763], [-4.829, 9.721, 22.737]]}}], "notes_on_the_results": {"notes": ["in cells 1, 2 and 3 the two interfaces together are rich in the semiconductor's anions, as the search could choose among a face's endings and add atoms; a real contact with fewer to draw on could have another barrier", "in 2 of its 3 cells the two crystals have mixed, so the interface isn't abrupt: the barrier there is that of the mixed layer found, and not of the contact's own crystal and face, and the interface energy includes the heat of that reaction, as far as this thin cell and short search let it go", "the search could add or remove atoms at the chemical potentials given, as if from a reservoir, and the interface energy includes what that gained; had the two crystals been their only source, with pure elements left over or the alloy's proportions shifted, the same cells would give 0.33 J/m², or less if those elements reacted in turn", "along (001) this ordered alloy is a stack of pure planes, and the search tried only three of each face's four endings, so which parent compound's layer meets the contact, and a surplus of up to a plane, may come from that limit or from only a slight preference"]}, "run_times": ["structure search with the learned potential PET-MAD, 4 runs (76 to 160 atoms): 449 to 703 s each on 16 vCPUs (AMD EPYC).", "r²SCAN relaxation in our DFT code, 3 runs (76 to 159 atoms): 141 to 225 s each on 16 vCPUs (AMD EPYC).", "r²SCAN single point in our DFT code (76 atoms): 262 s on 16 vCPUs (Intel Xeon).", "r²SCAN single point in our DFT code, 2 runs (112 to 159 atoms): 73 to 148 s each on 16 vCPUs (AMD EPYC, Intel Xeon)."]}